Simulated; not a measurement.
{"formula": "NaH2PO4·2H2O", "space_group": "P2_12_12_1", "property": "Pockels effect", "method": {"name": "r²SCAN perturbation theory for χ⁽²⁾, the Raman tensors, the Born charges and the vibrations at Γ, in a clamped cell at 0 K and at low optical frequency", "program": "The DFT code, with our own scripts for combining those by Veithen, Gonze and Ghosez's formula", "known_error": "The error of these figures isn't known, since our tests against measurement counted no such run."}, "notes": ["The groups that contain hydrogen are held in one orientation here. In a real crystal such groups often turn or are disordered, which can average their share of the effect away.", "The remaining notes are on the crystal's structure and ground state.", "The gap in r²SCAN is typically 20 to 30% too narrow, by our tests."], "caution": "Some of these results are doubtful; see the notes after them.", "values": {"largest_r_pm_per_V": null, "largest_n3r_pm_per_V": null, "largest_n3r_over_the_permittivity_along_the_field_pm_per_V": null}, "structure": {"cell": {"a": 6.548, "b": 7.183, "c": 11.259}, "sites": [["Na", "4a", 0.2175, 0.1091, 0.4216], ["H", "4a", 0.0143, 0.4347, 0.3766], ["H", "4a", 0.0159, 0.0959, 0.6518], ["H", "4a", 0.0936, 0.4713, 0.5039], ["H", "4a", 0.1244, 0.6495, 0.2556], ["H", "4a", 0.1427, 0.4709, 0.1802], ["H", "4a", 0.2252, 0.2654, 0.9669], ["P", "4a", 0.0419, 0.7839, 0.6517], ["O", "4a", 0.0236, 0.3785, 0.4554], ["O", "4a", 0.0452, 0.5453, 0.2264], ["O", "4a", 0.0528, 0.7741, 0.7847], ["O", "4a", 0.0687, 0.9872, 0.6022], ["O", "4a", 0.1823, 0.2204, 0.8846], ["O", "4a", 0.1977, 0.6653, 0.5861]], "relaxed_in": "r²SCAN", "starting_structure": "a measured one from the Crystallography Open Database"}, "ground_state": {"method": "r²SCAN", "program": "dft", "energy_above_hull_meV_per_atom": 0, "magnetic_order": "none"}, "notes_on_the_results": {"notes": ["This run failed a check, so its figures are only in these notes, as calculated, and aren't given as values. Most of the result comes from the ions, and a proton lies in a short hydrogen bond. Harmonic vibrations describe such a bond poorly, since they leave out the proton's zero-point motion and tunnelling.", "The electrons' response keeps r²SCAN's own gap, which is about 6.0 eV on its k-mesh, though a mesh can miss the band edges. The cell is clamped, as above its acoustic resonances, so the part that a piezoelectric strain adds is left out.", "r in pm/V, with its electrons' and its ions' parts in brackets, and x, y and z along a, b and c: r₄₁ = −1.03 (−0.15, −0.88), r₆₃ = −0.90 (−0.16, −0.74), r₅₂ = −0.41 (−0.16, −0.25), and symmetry gives the rest.", "The largest coefficient for any polarisation of the light and direction of the field is 1.03 pm/V, for light polarised at θ = 45° from z and φ = 90° from x, and a field along a. The clamped permittivity along that field is 4.59.", "Of that coefficient, taken as positive, the electrons give +0.15 pm/V and the ions +0.88. The ions' largest part comes from the vibration at 156 cm⁻¹ (+0.25 pm/V, with its kinetic energy 60% on O and 33% on Na).", "The electrons' refractive index n at low frequency is 1.448 for light polarised along a, 1.472 along b and 1.493 along c. A field E changes the refractive index n by −n³rE/2.", "The product n³r reaches 3.37 pm/V, for about the same light and field as r.", "The ratio of n³r to the clamped permittivity along the field reaches 0.73 pm/V, for about the same light and field as r.", "A proton lies in a short hydrogen bond, which harmonic vibrations describe poorly, so the ions' part is rough."]}, "run_times": {"this_property": ["r²SCAN DFPT Raman tensors and χ⁽²⁾ with their ground state (56 atoms, 18 k-points, further k-points of its own for the field's response): 99 s on 16 vCPUs (Intel Xeon).", "r²SCAN DFPT Γ-point phonons, permittivity and Born charges with their ground state (56 atoms, 18 k-points, further k-points of its own for the field's response): 3.0 min on 16 vCPUs (Intel Xeon).", "Together these used 75 vCPU-minutes."]}}